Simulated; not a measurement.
{"formula": "K2Mg(SeO4)2·6H2O", "space_group": "P2_1/c", "property": "Bader charges", "method": {"name": "r²SCAN, with Bader's analysis of the density", "program": "our DFT code", "known_error": "In our tests on over 100 crystals, our DFT code's and VASP's mean charges of an element differed by 0.01 e in the median, and by about 0.3 e at most, in perchlorates, where our DFT code's match a calculation with all the electrons."}, "notes": ["Sites are numbered by element in the order of the structure's list, and are given only where an element's atoms differ by 0.05 e or more.", "A Bader charge is not an oxidation state: in a salt it's usually smaller, and in an alloy it also counts how the atoms share the space.", "Our own script averages the atoms' charges, and gives any maximum of the density on a bond between two like atoms of a non-metal or metalloid to those atoms.", "The remaining notes are on the crystal's structure and ground state.", "The gap in r²SCAN is typically 20 to 30% too narrow, by our tests."], "values": {"mean_charges_e": {"K": 0.9, "Mg": 1.78, "H": 0.64, "Se": 2.95, "O": -1.22}, "charges_of_unlike_sites_e": {"O1": -1.32, "O2": -1.16, "O3": -1.3, "O4": -1.14, "O5": -1.33, "O6": -1.15, "O7": -1.16}, "mean_basin_volumes_Å3": {"K": 21.2, "Mg": 4.6, "H": 1.7, "Se": 8.7, "O": 18.2}}, "structure": {"cell": {"a": 6.248, "b": 12.329, "c": 9.191, "beta": 103.8}, "sites": [["K", "4e", 0.3367, 0.1626, 0.6367], ["Mg", "2a", 0, 0, 0], ["H", "4e", 0.0029, 0.1884, 0.8599], ["H", "4e", 0.0741, 0.5993, 0.7627], ["H", "4e", 0.097, 0.1224, 0.249], ["H", "4e", 0.3185, 0.0819, 0.2146], ["H", "4e", 0.338, 0.5576, 0.396], ["H", "4e", 0.3399, 0.64, 0.5268], ["Se", "4e", 0.2788, 0.6339, 0.0868], ["O", "4e", 0.0306, 0.113, 0.8345], ["O", "4e", 0.0349, 0.6746, 0.1069], ["O", "4e", 0.1684, 0.1064, 0.1675], ["O", "4e", 0.2543, 0.5714, 0.9262], ["O", "4e", 0.2899, 0.5675, 0.4893], ["O", "4e", 0.3926, 0.5499, 0.2232], ["O", "4e", 0.4457, 0.7388, 0.0951]], "relaxed_in": "r²SCAN", "starting_structure": "a measured one from the Crystallography Open Database"}, "ground_state": {"method": "r²SCAN", "program": "our DFT code", "energy_above_hull_meV_per_atom": 0, "magnetic_order": "none"}, "run_times": {"this_property": ["Our DFT code, r²SCAN single point with Bader charges (62 atoms, 63 k-points): 30 s on 16 vCPUs (AMD EPYC)."]}}